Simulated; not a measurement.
{"formula": "K2Zn(CN)4", "space_group": "Fd-3m", "property": "the elastic constants, and the bulk, shear and Young's moduli", "method": {"name": "small strains, starting from the crystal as relaxed in revPBE+D3", "program": "our DFT code", "run_in": "revPBE+D3", "as_run": ["Our DFT code strained the relaxed crystal, in revPBE+D3."], "in_general": "The cell is strained slightly along each independent direction, its atoms are relaxed, and the elastic constants are read from the stresses, in the ground state's own method and magnetic order. The moduli are Hill's means for a dense polycrystal at 0 K. They say how a perfect crystal gives at first, and nothing of when it yields or breaks. Our DFT code, VASP or ABINIT gives the forces and stresses, and our own scripts fit the constants to them. Outside our DFT code they also relax the atoms, and they correct VASP's stress for its cutoff."}, "notes": ["Our DFT code strained the relaxed crystal, in revPBE+D3."], "structure": {"origin_choice": 2, "cell": {"a": 12.678}, "sites": [["K", "16c", 0, 0, 0], ["Zn", "8b", 0.375, 0.375, 0.375], ["C", "32e", 0.2835, 0.2835, 0.2835], ["N", "32e", 0.2302, 0.2302, 0.2302]], "relaxed_in": "revPBE+D3", "starting_structure": "a calculated one from the Materials Project"}, "values": {"bulk_modulus_in_GPa": 15, "shear_modulus_in_GPa": 4, "Young's_modulus_in_GPa": 11}, "notes_on_the_results": {"notes": ["Elastic constants in GPa (atoms relaxed under strains of about 1%): C₁₁ = 22.7, C₁₂ = 10.7, C₄₄ = 2.8.", "A polycrystal, by Hill's mean: bulk modulus 14.7 GPa, shear modulus 3.8 GPa, Young's modulus 10.6 GPa, Poisson's ratio 0.38."]}, "run_times": {"this_calculation": ["Our DFT code, revPBE+D3 relaxation in a fixed cell for the elastic constants, 2 runs (22 atoms, 4×4×4 k-mesh, 4 steps): 13 to 14 s each on 16 vCPUs (AMD EPYC).", "Our DFT code, revPBE+D3 relaxation in a fixed cell for the elastic constants (22 atoms, 4×4×4 k-mesh, 1 step): 17 s on 4 vCPUs (Intel Xeon).", "Together these used 8.3 vCPU-minutes."]}}